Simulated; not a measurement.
{"formula": "TlGd2Cu3S5", "space_group": "Cmcm", "property": "electric field gradients and quadrupole couplings", "method": {"name": "r²SCAN", "program": "dft", "known_error": "In our tests on 74 crystals, none a known magnet or with a U, 83 quadrupole couplings lay typically 10% from the measured ones, but small ones can be far off, and in four salts with nearly degenerate d orbitals Fe's Mössbauer splittings were mostly 1.6 to 3 times too large."}, "notes": ["The gradients are for atoms at rest. Vzz is the tensor's principal value of largest size. A coupling is the size of eQVzz/h, for the isotope's tabulated quadrupole moment Q (Stone, IAEA, INDC(NDS)-0833, 2021). A site's number counts its element's sites in the structure's order.", "Spin–orbit coupling is left out, which can move the gradients at and beside Tl and Gd. In our tests it moved some heavy elements' by next to nothing, and Bi's in Bi₂Se₃ by over half.", "The gradient at Gd is less sure than the known error says: in our tests on three metals, Gd's was 0.4 to 1.6 times the measured one.", "We haven't compared a gradient at Tl with measurement, so the known error doesn't cover it.", "The gradients are those of the magnetic state, whose order, uneven filling of the orbitals or slight distortion can give a site a gradient or an asymmetry that the structure's symmetry forbids. Where it makes a site's atoms differ, the largest is given. An NQR line leaves out the hyperfine field of that order, which would split it.", "The remaining notes are on the crystal's structure and ground state.", "The gap in r²SCAN is typically 20 to 30% too narrow, by our tests.", "r²SCAN can choose the wrong magnetic order, or give one to a crystal that really has none."], "caution": "Some of these results are doubtful; see the notes after them.", "values": {"sites": {"Tl": {"Vzz_1e21_V_per_m2": 4.95, "asymmetry": 0.18}, "Gd": {"Vzz_1e21_V_per_m2": -6.05, "asymmetry": 0.46, "isotope": "155Gd", "quadrupole_coupling_size_MHz": 186, "highest_NQR_line_MHz": 96.1}, "Cu1": {"Vzz_1e21_V_per_m2": -5.2, "asymmetry": 0.47, "Vzz_axis": "along a", "isotope": "63Cu", "quadrupole_coupling_size_MHz": 27.7, "highest_NQR_line_MHz": 14.3}, "Cu2": {"Vzz_1e21_V_per_m2": 2.39, "asymmetry": 0.7, "Vzz_axis": "at 68° to its shortest bond (to S)", "isotope": "63Cu", "quadrupole_coupling_size_MHz": 12.7, "highest_NQR_line_MHz": 6.87}, "S1": {"Vzz_1e21_V_per_m2": -6.37, "asymmetry": 0.56, "isotope": "33S", "quadrupole_coupling_size_MHz": 10.7, "highest_NQR_line_MHz": 5.61}, "S2": {"Vzz_1e21_V_per_m2": 5.02, "asymmetry": 0.8, "isotope": "33S", "quadrupole_coupling_size_MHz": 8.42, "highest_NQR_line_MHz": 4.64}, "S3": {"Vzz_1e21_V_per_m2": 9.15, "asymmetry": 0.56, "isotope": "33S", "quadrupole_coupling_size_MHz": 15.4, "highest_NQR_line_MHz": 8.07}}}, "structure": {"cell": {"a": 3.95, "b": 13.812, "c": 16.604}, "sites": [["Tl", "4c", 0, 0.0701, 0.25], ["Gd", "8f", 0, 0.1921, 0.5933], ["Cu", "4c", 0, 0.3513, 0.25], ["Cu", "8f", 0, 0.4179, 0.538], ["S", "4c", 0, 0.7623, 0.25], ["S", "8f", 0, 0.1638, 0.0698], ["S", "8f", 0, 0.4404, 0.1148]], "relaxed_in": "r²SCAN", "starting_structure": "a guess, made by putting other elements into another crystal's structure, and relaxing or resizing it with learned potentials"}, "ground_state": {"method": "r²SCAN", "program": "dft", "energy_above_hull_meV_per_atom": 13, "magnetic_order": "antiferromagnetic"}, "notes_on_the_results": {"notes": ["By Löwdin's projections, Cu1's d orbitals hold 9.79 electrons, and dxy + dx²−y² − (dxz + dyz)/2 − dz² is +0.01, with z along the axis of Vzz; Cu2's d orbitals hold 9.79 electrons, and dxy + dx²−y² − (dxz + dyz)/2 − dz² is −0.01, with z along the axis of Vzz. These counts move charge from anions to cations, so they compare only between sites with like neighbours, and to about 0.03 electron. A positive imbalance makes Vzz more positive, but uneven p orbitals, which aren't counted, often outweigh it.", "Where the asymmetry is near 1, Vzz's sign and axis say little."]}, "run_times": {"this_property": ["r²SCAN single point with electric field gradients (44 atoms, 48 k-points, spin-polarised): 3.1 min on 16 vCPUs (Intel Xeon).", "r²SCAN single point (44 atoms, 48 k-points, spin-polarised): 11 min on 16 vCPUs (Intel Xeon).", "Together these used 3.8 vCPU-hours."]}}